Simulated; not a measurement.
{"formula": "AgNbO3", "space_group": "Pbcm", "property": "band gap", "method": {"name": "HSE06, without phonons or spin–orbit coupling, but for the values that name the coupling", "program": "dft", "known_error": "In our tests on 25 oxides of early transition metals to which it gave 2 to 4 eV, HSE06 missed the measured gap, mostly an edge of absorption, by 0.4 eV on average, and was usually too wide."}, "notes": ["HSE06's band edges were sought on its k-mesh, at points where the ground state's bands lie at or near their edges, and where its own levels pointed to a narrower gap. So a place that symmetry doesn't fix is usually taken from those bands, and is only rough.", "Coordinates of k are in the reciprocal axes of the conventional cell.", "The remaining notes are on the crystal's structure and ground state.", "A real form can lie above another if it is made at high pressure or temperature. DFT can also misrank two forms, as r²SCAN puts rutile above anatase, and hcp Co above bcc."], "values": {"band_gap_eV": 3.16, "gap_type": "indirect", "valence_top_at": "near k = (0.45, 0.15, 0)", "conduction_bottom_at": "near k = (0.5, 0.48, 0)", "least_direct_gap_eV": 3.21, "least_direct_gap_at": "near k = (0.5, 0.47, 0)", "band_gap_with_spin_orbit_eV": 3.12}, "measured": ["The measured optical gap is about 2.8 eV, at an unstated temperature, by optical absorption, on a polycrystal, taken here to be of the form with space group Pbcm (Luo et al., Nature Communications, 2020).", "A measured optical gap includes the effect of vibrations, which usually narrow it, by as much as 1 eV in the widest gaps. The exciton's binding lowers it too, and only some calculations include that. It can lie above a calculated one where the gap is indirect or forbidden, or where it is read from a Tauc plot, which depends on the kind of transition that is assumed.", "Measured: band gap 2.8 eV (polycrystal, UV-vis absorption)."], "structure": {"cell": {"a": 5.575, "b": 5.639, "c": 15.578}, "sites": [["Ag", "4c", 0.2415, 0.25, 0], ["Ag", "4d", 0.2376, 0.2201, 0.25], ["Nb", "8e", 0.2565, 0.7183, 0.125], ["O", "4c", 0.8088, 0.25, 0], ["O", "4d", 0.3053, 0.7715, 0.25], ["O", "8e", 0.0414, 0.0339, 0.6398], ["O", "8e", 0.461, 0.0413, 0.1102]], "relaxed_in": "r²SCAN", "starting_structure": "a calculated one from the Materials Project"}, "ground_state": {"method": "r²SCAN", "program": "dft", "energy_above_hull_meV_per_atom": 15, "band_gap_eV": 2.09, "magnetic_order": "none"}, "notes_on_the_results": {"notes": ["The gap with spin–orbit coupling is HSE06's, less the 0.04 eV that the coupling takes from the gap in r²SCAN on this structure.", "The remaining notes are on the crystal's structure and ground state.", "The crystal's relaxation began in space group Pmc2_1 with 40 atoms in the primitive cell, and ended within 0.03 Å of the higher symmetry of space group Pbcm.", "The crystal lies 15 meV per atom above another structure of this formula, one built by analogy in space group C2/m."]}, "run_times": {"this_property": ["HSE06 single point with band energies (40 atoms, 18 k-points, bands at 11 k-points): 93 s on 16 vCPUs (AMD EPYC).", "r²SCAN+SOC single point with band energies (40 atoms, 18 k-points, with a search for the band edges over many further k-points): 62 s on 16 vCPUs (AMD EPYC).", "Together these used 41 vCPU-minutes.", "Of these, the runs added for a study of the band edges with spin–orbit coupling (methods run: r²SCAN+SOC) used 17 vCPU-minutes.", "A calculation may also rest on runs that weren't added for it."]}}